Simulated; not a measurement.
{"formula": "SrAu2O4", "space_group": "I4_1/a", "property": "point defect", "of": {"defect": "F on O's site"}, "method": {"name": "HSE06 supercell at one k-point, with the atoms held where r²SCAN left them after a search in PBEsol, and corrected for its size", "program": "VASP 6.6.1, with our DFT code for the band gap and the permittivities, and pydefect 0.10.1 for the correction", "known_error": "Twenty donors' levels were 0.13 eV from measured ones on average, but the eight deeper than 0.1 eV were 0.3 off and the worst 1.2."}, "notes": ["Charges from +1 to −3 were calculated, in a supercell of 70 atoms whose images lie 10.2 Å apart. There, at one mean-value k-point, away from Γ, VASP relaxed 18 defect structures with PBEsol, and then, with r²SCAN, the best at each charge that the defect held. A relaxation stops, often at its first step in the second functional, once it is predicted to gain under 4 meV more in the first or 8 meV in the second, and that gain is counted. One that runs out of steps may have up to 50 meV left. The size correction (after Kumagai and Oba) uses a static permittivity of 8.9 to 10.8 by axis.", "The study in r²SCAN has these doubts. A charge more negative than −1 would be unusual for this defect, and isn't counted. Its last electrons may be trapped on the host's atoms beside it. Whether a charge more negative than −1 is stable isn't known, since that turns on an energy that this method can't give. The hybrid ran only on its structures, so a level beside a charge of −2 isn't settled here either.", "Only the nearest neighbours are listed, so longer bonds may be left out.", "The remaining notes are on the crystal's structure and ground state.", "In our tests on compounds of Rh, Ir, Pd, Pt or Au with oxygen or a halogen, the gap in r²SCAN was typically 30 to 50% narrower than HSE06's, which may itself be too wide.", "With spin–orbit coupling a gap in r²SCAN is usually too narrow, so it needn't be nearer the real one than the gap without."], "caution": "Some of these results are doubtful; see the notes after them.", "values": {"host_band_gap_eV": 3.25, "stable_charges": null, "transition_levels": [{"charges": "+1/0", "above_valence_band_eV": 1.87, "below_conduction_band_eV": 1.39}]}, "structure": {"origin_choice": 2, "cell": {"a": 6.213, "c": 10.188}, "sites": [["Sr", "4a", 0, 0.25, 0.125], ["Au", "8d", 0, 0, 0.5], ["O", "16f", 0.151, 0.4692, 0.3268]], "relaxed_in": "r²SCAN", "starting_structure": "a measured one from the Crystallography Open Database"}, "ground_state": {"method": "r²SCAN", "program": "our DFT code", "energy_above_hull_meV_per_atom": 0, "magnetic_order": "none"}, "notes_on_the_results": {"notes": ["VASP then ran HSE06 on four of the defect's structures and on the perfect cell, with the atoms held. Those are the states that were stable in r²SCAN or might become so, and the hybrid hasn't tested any other charge. The valence-band top is the perfect cell's highest level, moved by r²SCAN's step from its k-point to the true top, and the gap of 3.3 eV is HSE06's by our DFT code. These values leave out spin–orbit coupling, which narrows the ground state's gap by 0.11 eV.", "At a charge of −1 it was run only without spin, between two states that have spin. So a lower state there may have been missed, and the level that skips it isn't settled.", "As the Fermi level rises through the gap, the defect's charge seems to go from +1 to 0, then −2. (+1/0) lies 1.87 eV above the valence-band top and 1.39 eV below the conduction-band bottom. (0/−2) isn't settled, and came out 2.83 eV above the valence-band top and 0.42 eV below the conduction-band bottom. It takes more than one electron at once, but there the charge −1 lies 0.04 eV higher, so near that a negative U isn't shown.", "Counting from the valence-band top, the study from r²SCAN's energies, in the same gap, has (+1/0) at 1.89 eV; (0/−1) at 2.63 eV; (−1/−2) at 2.95 eV. Not all of that study's levels are settled.", "At a charge of +1, it has 2 Au at 2.11 Å and 2 Sr at 2.68 to 2.73 Å, where O had 2 Au at 2.01 Å and 2 Sr at 2.61 to 2.64 Å. At a charge of 0, with one unpaired electron and 80% of the atoms' spin on one Au and one O, it has 2 Au at 2.06 to 2.48 Å and 2 Sr at 2.52 to 2.58 Å, where O had 2 Au at 2.01 Å and 2 Sr at 2.61 to 2.64 Å, and lies 0.4 Å off the site. At a charge of −2, with one unpaired electron and 61% of the atoms' spin on one Au and one O, it has 2 Sr at 2.27 to 2.32 Å, 1 Au at 2.46 Å and 2 O at 2.62 Å, where O had 2 Au at 2.01 Å and 2 Sr at 2.61 to 2.64 Å (of which 1 Au is now 2.81 Å away), and lies 1.0 Å off the site.", "HSE06 often makes so wide a gap too narrow, by a few tenths of an eV or, in the widest, by over 2 eV, so levels may lie further from one edge or both than is given, and one just inside the true gap may be missed."]}, "run_times": {"this_property": ["Our DFT code, r²SCAN single point (14 atoms, 4×4×4 k-mesh): 8 s on 4 vCPUs (AMD EPYC).", "Our DFT code, HSE06 single point with band energies (14 atoms, 4×4×4 k-mesh, bands at 2 k-points): 44 s on 16 vCPUs (AMD EPYC).", "Our DFT code, r²SCAN single point with band energies (14 atoms, 5×5×5 k-mesh, bands at 4 k-points): 10 s on 4 vCPUs (AMD EPYC).", "Our DFT code, r²SCAN DFPT Γ-point phonons, permittivity and Born charges with their ground state (14 atoms, 75 k-points, further k-points of its own for the field's response): 20 s on 16 vCPUs (AMD EPYC).", "pydefect, finite-size charge corrections, 22 runs: 2 to 3 s each on 4 vCPUs (AMD EPYC), summing to 48 s.", "Its runs, timed or not, include those on the perfect crystal, and the semilocal search for the defect's structures."]}}